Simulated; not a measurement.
{"formula": "LiV2O6H", "space_group": "C2/c", "property": "band gap", "method": {"name": "HSE06, without phonons or spin–orbit coupling, but for the values that name the coupling", "program": "dft"}, "notes": ["HSE06's band edges were sought on its k-mesh, at points where the ground state's bands lie at or near their edges, and where its own levels pointed to a narrower gap. So a place that symmetry doesn't fix is usually taken from those bands, and is only rough.", "Coordinates of k are in the reciprocal axes of the conventional cell."], "values": {"band_gap_eV": 4.48, "gap_type": "indirect", "valence_top_at": "near k = (0.84, 0, −0.62)", "conduction_bottom_at": "near k = (0.42, 0, −0.43)", "least_direct_gap_eV": 4.53, "least_direct_gap_at": "near k = (0.18, 0, −0.42)", "band_gap_with_spin_orbit_eV": 4.48}, "structure": {"cell": {"a": 9.751, "b": 9.087, "c": 5.718, "beta": 106.91}, "sites": [["Li", "4e", 0, 0.1178, 0.25], ["V", "8f", 0.2191, 0.406, 0.2386], ["O", "8f", 0.0982, 0.097, 0.6683], ["O", "8f", 0.1551, 0.2403, 0.2083], ["O", "8f", 0.156, 0.4992, 0.9563], ["H", "4e", 0, 0.8811, 0.25]], "relaxed_in": "r²SCAN", "starting_structure": "a calculated one from the Alexandria database"}, "ground_state": {"method": "r²SCAN", "program": "dft", "energy_above_hull_meV_per_atom": 41, "band_gap_eV": 3.3, "magnetic_order": "none"}, "notes_on_the_results": {"notes": ["Spin–orbit coupling doesn't change the gap in r²SCAN on this structure, and so is taken not to change HSE06's."], "on_the_method": {"known_error": "In our tests on 35 oxides of early transition metals to which it gave over 4 eV, HSE06's gap was always wider than the measured one, mostly an edge of absorption, by 1.0 eV on average."}}, "run_times": {"this_property": ["HSE06 single point with band energies (20 atoms, 24 k-points, bands at 8 k-points): 27 s on 16 vCPUs (Intel Xeon).", "r²SCAN+SOC single point with band energies (20 atoms, 40 k-points, with a search for the band edges over many further k-points): 20 s on 16 vCPUs (Intel Xeon).", "Together these used 13 vCPU-minutes.", "Of these, the runs added for a study of the band edges with spin–orbit coupling (methods run: r²SCAN+SOC) used 5.3 vCPU-minutes.", "A calculation may also rest on runs that weren't added for it."]}}